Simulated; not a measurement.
{"formula": "WNi9In2", "space_group": "P4/mmm", "property": "electric field gradients and quadrupole couplings", "method": {"name": "r²SCAN", "program": "our DFT code", "known_error": "In our tests on 74 crystals, 83 quadrupole couplings of various elements lay typically 10% from the measured ones, and within 25% four times in five, though small ones can be far off."}, "notes": ["The gradients are for atoms at rest. Vzz is the tensor's principal value of largest size. A coupling is the size of eQVzz/h, for the isotope's tabulated quadrupole moment Q (Stone, IAEA, INDC(NDS)-0833, 2021). A site's number counts its element's sites in the structure's order.", "Spin–orbit coupling is left out, which can move the gradients at and beside W and In. In our tests it moved some heavy elements' by next to nothing, and Bi's in Bi₂Se₃ by over half.", "The gradient at Ni1, Ni2, Ni3 and Ni4 is less sure than the known error says. In our repeats of gradients over 0.3 × 10²¹ V/m² that passed our other checks, our DFT code's and VASP's sizes differed by over a quarter at 17 of 48 sites of Ni and 12 of 44 of Ir, against 4% of all others.", "We haven't compared a gradient at W with measurement, so the known error doesn't cover it."], "caution": "Some of these results are doubtful; see the notes after them.", "structure": {"cell": {"a": 3.659, "c": 10.972}, "sites": [["W", "1a", 0, 0, 0], ["Ni", "1c", 0.5, 0.5, 0], ["Ni", "2e", 0, 0.5, 0.5], ["Ni", "2h", 0.5, 0.5, 0.3284], ["Ni", "4i", 0, 0.5, 0.1547], ["In", "2g", 0, 0, 0.3321]], "relaxed_in": "r²SCAN", "starting_structure": "a guess, made by putting other elements into a structure that a learned potential had relaxed, and scaling its cell"}, "values": {"sites": {"W": {"Vzz_1e21_V_per_m2": 3.89, "asymmetry": 0.0}, "Ni1": {"Vzz_1e21_V_per_m2": -4.16, "asymmetry": 0.0, "isotope": "61Ni", "quadrupole_coupling_size_MHz": 16.3, "highest_NQR_line_MHz": 8.14}, "Ni2": {"Vzz_1e21_V_per_m2": -2.17, "asymmetry": 0.11, "isotope": "61Ni", "quadrupole_coupling_size_MHz": 8.48, "highest_NQR_line_MHz": 4.25}, "Ni3": {"Vzz_1e21_V_per_m2": -2.47, "asymmetry": 0.0, "isotope": "61Ni", "quadrupole_coupling_size_MHz": 9.67, "highest_NQR_line_MHz": 4.84}, "Ni4": {"Vzz_1e21_V_per_m2": -3.63, "asymmetry": 0.55, "isotope": "61Ni", "quadrupole_coupling_size_MHz": 14.2, "highest_NQR_line_MHz": 7.46}, "In": {"Vzz_1e21_V_per_m2": 1.07, "asymmetry": 0.0, "Vzz_axis": "along c", "isotope": "115In", "quadrupole_coupling_size_MHz": 19.9, "highest_NQR_line_MHz": 3.32}}}, "ground_state": {"method": "r²SCAN", "program": "our DFT code", "energy_above_hull_meV_per_atom": 26, "magnetic_order": "none"}, "notes_on_the_results": {"notes": ["By Löwdin's projections, In's p orbital along the axis of Vzz holds 0.89 electrons, and the two across it 0.86 each on average. These counts move charge from anions to cations, so they compare only between sites with like neighbours, and to about 0.03 electron. In our tests an imbalance of under 0.2 electron followed the gradient poorly.", "At W, Ni1, Ni2, Ni3 and Ni4, a coarser mesh of k-points may change the gradient by up to a quarter, or by 0.04 × 10²¹ V/m² where it is small."]}, "run_times": {"this_property": ["Our DFT code, r²SCAN single point with electric field gradients (12 atoms, 1,152 k-points): 29 s on 16 vCPUs (Intel Xeon).", "Our DFT code, r²SCAN single point with electric field gradients (12 atoms, 588 k-points): 72 s on 4 vCPUs (Intel Xeon).", "Our DFT code, r²SCAN single point (12 atoms, 588 k-points): 68 s on 4 vCPUs (Intel Xeon).", "Together these used 17 vCPU-minutes."]}}